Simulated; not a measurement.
{"formula": "Na3Cd2FeO6", "space_group": "C2/m", "property": "orbital make-up of the electronic states", "method": {"name": "r²SCAN+U (U = 2.5 eV on Fe), with Löwdin's projections of the states", "program": "our DFT code", "known_error": "In our tests on eleven compounds of Cr to Ni, VASP's U, which acts on other orbitals than our DFT code's, gave the d states 1 to 9 points more of the valence edge, in one made the lowest empty state another band's, and moved the d states' centre up by up to 0.4 eV and the anion's p down by up to 0.6 in the five where those were compared, while another choice of orbitals often changes a share by 10 to 60% of itself."}, "notes": ["Our DFT code projects the states on free atoms' orbitals, made orthogonal by Löwdin's method, and our own script averages over energy, so counts and shares are approximate.", "A shell's centre is the mean energy of the middle 80% of its filled states, over all its element's atoms, and its marks are the means around their 10% and 90% points. Its count includes its share of the bonds, so a formally empty shell has one too.", "What a shell has below the lowest energy that is counted, as in the 2s bands of N, O and F, is left out, so its count can be short.", "In our tests against measurement (in arXiv:1505.05245 and arXiv:2007.11150), r²SCAN put the d states of Zn and Cd 1.6 to 3.2 eV too high.", "Energies are from the valence-band top, and states are counted down to −12 eV, or −17 for Cd 4d. A shell may have gaps between its marks, so its centre is a mean and needn't be a level. Weight in a distant band can pull a mark far out, and the centre too.", "The U lowers the filled states of the shell that it acts on and raises the empty ones, so these figures depend on its size.", "The shares of the highest filled and the lowest empty state are means over any states that are degenerate with them. Those within 0.3 eV can differ, since a flatter band nearby can outweigh that state.", "The rest of the states lies in shells that aren't named, such as most elements' outer s, or in no orbital, as between the atoms. Most metals' empty p shells aren't projected on, so their neighbours' counts and shares take in part of that weight.", "The remaining notes are on the crystal's structure and ground state.", "In our tests on oxides, the gap in r²SCAN with a U missed measured ones by 0.5 eV on average, and was about as often too wide as too narrow.", "r²SCAN+U can choose the wrong magnetic order, or give one to a crystal that really has none."], "values": {"filled_shells": {"Cd 4d": {"electrons_per_atom": 9.9, "centre_eV": -6.57, "lower_mark_eV": -7.0, "upper_mark_eV": -4.8}, "Fe 3d": {"electrons_per_atom": 5.6, "centre_eV": -5.65, "lower_mark_eV": -7.2, "upper_mark_eV": -2.9}, "O 2p": {"electrons_per_atom": 5.1, "centre_eV": -2.11, "lower_mark_eV": -4.9, "upper_mark_eV": -0.3}}, "shares_within_0.3_eV_of_the_valence_band_top_percent": {"O 2p": 90, "Cd 4d": 8, "Fe 3d": 1, "the rest": 2}, "shares_within_0.3_eV_of_the_conduction_band_bottom_percent": {"O 2p": 66, "Fe 3d": 26, "Cd 4d": 1, "the rest": 7}, "shares_of_the_highest_filled_state_percent": {"O 2p": 90, "Cd 4d": 8, "Fe 3d": 1, "the rest": 1}, "shares_of_the_lowest_empty_state_percent": {"O 2p": 62, "Fe 3d": 27, "Cd 4d": 1, "the rest": 10}}, "structure": {"cell": {"a": 5.59, "b": 9.649, "c": 5.654, "beta": 109.89}, "sites": [["Na", "2a", 0, 0, 0], ["Na", "4g", 0, 0.3372, 0], ["Cd", "4h", 0, 0.1673, 0.5], ["Fe", "2d", 0, 0.5, 0.5], ["O", "4i", 0.288, 0, 0.7001], ["O", "8j", 0.2107, 0.3588, 0.7116]], "relaxed_in": "r²SCAN+U (U = 2.5 eV on Fe)", "starting_structure": "a calculated one from the Alexandria database"}, "ground_state": {"method": "r²SCAN+U", "program": "our DFT code", "energy_above_hull_meV_per_atom": 24, "magnetic_order": "antiferromagnetic"}, "run_times": {"this_property": ["Our DFT code, r²SCAN+U single point with density of states (24 atoms, 144 k-points, 660-point k-mesh for the density of states, spin-polarised): 18 min on 16 vCPUs (Intel Xeon)."]}}